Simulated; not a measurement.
{"subject": "Segregation of B as an interstitial to the coincidence interface of tetragonal MoSi2(110) with Si-terminated 3C-SiC(111)", "series": ["Guests as interstitials at the coincidence interface of tetragonal MoSi2(110) with Si-terminated 3C-SiC(111), in which the guest changes", "B as an interstitial at the interfaces of MoSi2 (C11b), in which the other material or the faces that meet changes"], "method": "Plane-wave PAW r²SCAN, at a cutoff of 450 eV, with no spin–orbit coupling, zero-point energy or entropy. The periodic cell has 144 sites and one guest for every 0.71 nm² of the interface, 9.0 Å from its images. Its size is fixed, and its second interface, whose atoms are held, is 13.5 Å away across the MoSi2. The learned potential PET-MAD proposed forms at the interface from 66 starts. r²SCAN relaxed 6 of those forms, mostly the likeliest to be lowest. The perfect crystal, in a cell of 81 sites, was searched likewise. Throughout, the perfect crystal included, the guest is an added atom. It may prefer another sort of site, which isn't compared here. A guest beside a vacancy wasn't tried, and a large one may lie lower there. Nor was it tried on the sites of the SiC or inside that, where it may lie lower. Relaxations ran to 0.015 eV/Å, looser than the program's default, on 6 k-points with a Gaussian smearing of 0.25 eV. Each energy is a single point on 35 k-points, at a smearing of 0.15 eV, with a search for lower electronic states, extrapolated to no smearing. In those the program solves a few k-points and interpolates to the rest, which isn't its default, and the search's trials take a coarser mesh. The other cells' meshes are about as dense. The other methods are such single points on r²SCAN's lowest structures, scaled to their own volume of MoSi2: PBEsol (390 eV, lengths × 0.9978) and RPBE (390 eV, lengths × 1.0101). Neighbours are an element's atoms up to 1.25 times as far as its nearest. A Bader charge is left out where the program warned that the basins are ill-defined. A segregation energy is a form's energy less that of the guest's lowest form in the perfect crystal, so a negative one means that the interface binds it. The perfect crystal's lowest form was also relaxed in r²SCAN in a cell of 432 sites. That changes its lowest energy by -0.38 eV in r²SCAN, -0.33 eV in PBEsol and -0.31 eV in RPBE, and the segregation energies count from there. Whether the guest would dissolve or precipitate isn't tested.", "known_errors": "In our tests on 6 cases at interfaces, twice the area moved the lowest segregation energy by 0.04 eV on average (8% of the mean size, and at most 0.11 eV), and the change in the work of separation by 0.07 eV on average (8% of the mean size, and at most 0.18 eV). Harder searches on other potentials found a form over 0.05 eV lower, in the bulk or at the interface, in none of 20 random cases, and on the faces in 4 of 20. None of those tests had a compound wire or SiO2. An added guest in a conducting compound has many forms. In MoSi2 and WSi2 a defect's energy can converge slowly with the cell's size. So a weak binding's sign may differ at a lower coverage. ", "lab_check": "Too few measurements could be compared to pass or fail our segregation energies at interfaces. Against the only one, a loosely measured enthalpy at Al's interface with Al₂O₃, r²SCAN bound the guest too weakly, by 57% of the measured size.", "clean_interface": {"method": "r²SCAN", "surface_cells_of_wire_and_partner": [4, 9], "angle_between_their_shortest_lattice_vectors_deg": 0.1, "wire_strain_percent": 0, "partner_principal_strains_percent": [-2.0, -2.3], "wire_thickness_A": 13.5, "partner_thickness_A": 10.5, "wire_atoms_in_a_full_layer": 12, "wire_atoms_added_at_the_interface": 0, "wires_outer_layers": [{"atoms": 12, "spacing_from_the_partners_first_layer_A": 2.42}], "pairs_across_the_interface": {"Mo-C": {"shortest_A": 3.04}, "Mo-Si": {"shortest_A": 2.52, "within_3.18_A": {"pairs_per_nm2": 9.9, "mean_A": 2.78}}, "Si-C": {"shortest_A": 3.09}, "Si-Si": {"shortest_A": 2.34, "within_2.66_A": {"pairs_per_nm2": 2.8, "mean_A": 2.4}}}, "work_of_separation_J_m2": 3.28, "work_of_parting_one_layer_within_the_wire_J_m2": 4.05, "found_by": "learned potentials' searches over translations and the number of the wire's formula units, with the lowest forms relaxed in r²SCAN. The orientation and termination were chosen, and the interface was kept sharp."}, "in_the_perfect_crystal": [{"form": "interstitial", "r²SCAN": {"nearest_site_of_the_clean_cell_A": 1.73, "guest_to_neighbours_A": {"Si": [1.99, 1.99, 1.99, 1.99], "Mo": [2.49, 2.49, 2.49, 2.49]}, "guest_Voronoi_volume_A3": 8.9, "largest_move_of_the_host_A": 0.26, "guest_Bader_charge_e": -2.36}}], "at_the_interface": [{"form": "interstitial, 2.2 Å from the plane", "such_places_per_nm2": 1.41, "r²SCAN": {"nearest_site_of_the_clean_cell_A": 1.69, "guest_to_neighbours_A": {"Si": [2.01, 2.01, 2.03, 2.04], "Mo": [2.37, 2.39, 2.54, 2.56]}, "guest_Voronoi_volume_A3": 9.0, "largest_move_of_the_host_A": 0.33, "segregation_energy_eV": -1.49}}, {"form": "interstitial, 2.2 Å from the plane", "such_places_per_nm2": 1.41, "r²SCAN": {"nearest_site_of_the_clean_cell_A": 1.58, "guest_to_neighbours_A": {"Si": [2.01, 2.02, 2.03, 2.06], "Mo": [2.38, 2.4, 2.5, 2.6]}, "guest_Voronoi_volume_A3": 9.1, "largest_move_of_the_host_A": 0.49, "segregation_energy_eV": -1.49}}, {"form": "interstitial, 2.2 Å from the plane", "such_places_per_nm2": 1.41, "r²SCAN": {"nearest_site_of_the_clean_cell_A": 1.64, "guest_to_neighbours_A": {"Si": [2.01, 2.02, 2.04, 2.05], "Mo": [2.41, 2.41, 2.52, 2.57]}, "guest_Voronoi_volume_A3": 9.1, "largest_move_of_the_host_A": 0.43, "segregation_energy_eV": -1.48}}, {"form": "interstitial, 0.5 Å from the plane", "such_places_per_nm2": 1.41, "r²SCAN": {"nearest_site_of_the_clean_cell_A": 1.49, "guest_to_neighbours_A": {"Si": [1.86, 1.87, 1.89], "Mo": [2.39, 2.46]}, "guest_Voronoi_volume_A3": 10.8, "largest_move_of_the_host_A": 0.39, "guest_Bader_charge_e": -2.33, "segregation_energy_eV": -1.33}}, {"form": "interstitial, 0.3 Å from the plane", "such_places_per_nm2": 1.41, "r²SCAN": {"nearest_site_of_the_clean_cell_A": 1.58, "guest_to_neighbours_A": {"Si": [1.88, 1.92, 1.97], "Mo": [2.42, 2.49]}, "guest_Voronoi_volume_A3": 10.1, "largest_move_of_the_host_A": 0.33, "guest_Bader_charge_e": -2.31, "segregation_energy_eV": -1.31}}, {"form": "interstitial, 0.4 Å from the plane", "such_places_per_nm2": 1.41, "r²SCAN": {"nearest_site_of_the_clean_cell_A": 1.21, "guest_to_neighbours_A": {"Si": [1.86, 1.89, 1.91], "Mo": [2.37, 2.41]}, "guest_Voronoi_volume_A3": 10.4, "largest_move_of_the_host_A": 0.66, "guest_Bader_charge_e": -2.31, "segregation_energy_eV": -1.23}}], "lowest_form": {"segregation_energy_eV": {"r²SCAN": -1.49, "PBEsol": -1.35, "RPBE": -1.38}, "agreement": "The methods agree on the sign. In r²SCAN, PBEsol and RPBE the interface binds the guest. They span 0.14 eV, or 9% of the largest."}, "cohesion": {"method": "The cell is parted between its two materials by 13 Å of vacuum, with a dipole correction, and relaxed. The change in the work of separation is the guest's energy on the faces less that in its lowest form at the interface (Rice and Wang's measure), so a positive one strengthens it and a negative one embrittles it. This is ideal brittle parting, with no plasticity, and it matters only as far as the guest gathers there. r²SCAN relaxed 4 forms on the faces, all but one from the potential. The two materials stay joined at the cell's second interface.", "lab_check": "This sort missed its lab check, of the sign of a guest's effect on adhesion. With the guest in the lowest form that counted on either face, r²SCAN (in some cases r²SCAN+rVV10) had the right sign in 12 of 13 cases where it lowers a measured adhesion, and in 6 of 11 where it raises one (3 of 11 before we found values on oxides' faces unsound, and stopped counting them). With the guest kept on the wire's face those were 9 of 13 and 9 of 11. Most of the measurements are loose, and a bare face can be far more reactive than a real one.", "doubts": ["Some of these results are doubtful; see the notes after them."], "with_the_guest_on_the_face_of_the_wire": {"form": "added, 1.0 Å beyond the outermost plane of the face of MoSi2", "r²SCAN": {"guest_to_neighbours_A": {"Si": [1.87, 1.87], "Mo": [2.41, 2.42]}, "largest_move_of_the_host_A": 0.31, "guest_Bader_charge_e": -1.88, "change_in_work_function_eV": 0.54, "segregation_energy_eV": -1.43}, "change_in_work_of_separation_eV_per_guest": {"r²SCAN": 0.06, "PBEsol": 0.07, "RPBE": -0.04}, "at_this_coverage": {"r²SCAN": {"J_m2": 0.01, "percent_of_the_clean_work": 0.4}}, "agreement": "In r²SCAN and PBEsol it raises the work of this parting, which may not be the easiest. In RPBE the value is within 0.05 eV of zero. They span 0.11 eV, or 157% of the largest."}, "with_the_guest_on_the_face_of_the_other_material": {"form": "added, 1.0 Å beyond the outermost plane of the face of SiC", "r²SCAN": {"guest_to_neighbours_A": {"C": [1.86], "Si": [1.97, 1.97, 1.97]}, "largest_move_of_the_host_A": 0.21, "guest_Bader_charge_e": -1.3, "change_in_work_function_eV": 0.03, "segregation_energy_eV": -2.79}, "change_in_work_of_separation_eV_per_guest": {"r²SCAN": -1.3, "PBEsol": -1.57, "RPBE": -1.46}, "at_this_coverage": {"r²SCAN": {"J_m2": -0.29, "percent_of_the_clean_work": -9.0}}, "agreement": "The methods agree on the sign. In r²SCAN, PBEsol and RPBE it lowers the work of this parting, which may not be the easiest. They span 0.27 eV, or 17% of the largest."}, "notes_on_the_results": {"doubts": ["A form on the faces that relaxed about 0.7 eV lower isn't counted, since in it the guest has sunk into the other material, or displaced one of its atoms.", "In r²SCAN, PBEsol and RPBE, on the faces, the cell without the guest is magnetic, and the guest can change its moments."]}}, "structure": {"about": "The lowest form at the interface, relaxed in r²SCAN, in Å, from the guest outwards. The interface is normal to z.", "cell": [[9.035, 0.0, 0.0], [4.496, 7.837, 0.0], [-0.496, 0.055, 24.047]], "atoms": "B 0.00 0.00 0.00; Si -0.01 1.47 -1.37; Si 0.02 -1.47 -1.37; Si 1.36 -0.72 1.32; Si -1.31 0.77 1.36; Mo -1.11 -1.84 0.99; Mo 1.09 1.91 0.95; Mo -2.21 0.01 -1.25; Mo 2.22 -0.01 -1.26; Si 1.13 -3.29 0.98; Si -3.41 -0.65 1.00; Si 3.43 0.69 0.95; Si 2.26 2.60 -1.18; Si -1.12 3.33 1.00; Si -2.25 -2.61 -1.24; Si -2.29 2.61 -1.22; Si 2.28 -2.63 -1.28; Si -1.14 0.62 -3.52; Si 1.16 -0.67 -3.53; Si -1.12 0.81 3.63; Si 0.32 -1.77 3.49; Si 1.83 0.86 3.47; Mo 1.13 1.94 -3.52; Mo -1.12 -1.99 -3.51; C 0.38 -0.05 4.21; Si -2.55 -1.77 3.47; Si -3.37 -3.25 0.99; Si 0.39 3.39 3.45; Si -4.51 -1.28 -1.28; Si 3.35 3.32 1.27; Si 4.54 1.30 -1.24; Si -3.36 -0.67 -3.50; Si 3.38 0.63 -3.50; Si -1.13 3.26 -3.52; C -2.64 -0.05 4.18; Si 1.13 -3.31 -3.52; C -1.15 2.58 4.12; Si 3.41 -1.80 3.36; C -1.12 -2.67 4.22; C 1.88 -2.67 4.04; C 1.87 2.57 4.20; Mo 3.40 -1.98 -3.51; C 3.39 -0.03 4.04; Si 3.39 3.24 -3.51; Si -3.38 -3.29 -3.52; Si 0.03 1.27 -5.78; Si 0.01 -1.36 -5.78; Mo -5.62 -1.94 0.83; Si 3.38 3.43 3.60; Mo 5.62 1.98 1.00; Mo 4.49 3.90 -1.23; Si 0.37 -0.03 6.06; Mo -4.49 -3.91 -1.27; Si 4.94 0.89 3.46; Mo -2.25 -0.05 -5.73; Mo 2.27 -0.05 -5.75; C -4.10 -2.66 4.04; Si -2.64 -0.03 6.05; Si -1.15 2.60 6.02; Si -2.27 2.56 -5.77; Si 2.26 2.56 -5.78; Si -1.12 -2.63 6.08; Si -2.23 -2.66 -5.78; Si 2.28 -2.65 -5.79; Si 1.88 -2.64 5.96; Si 1.87 2.59 6.07; C -1.14 -0.89 6.71; Si 3.39 -0.02 5.97; C 0.35 1.72 6.67; Mo 5.64 1.94 -3.49; Mo 0.00 3.87 -5.75; C 1.90 -0.90 6.62; C 4.87 2.57 4.24; C -2.64 1.71 6.69; Si 4.53 1.27 -5.77; Si -4.53 -1.36 -5.77; C 0.40 -3.49 6.67; C 3.38 1.71 6.68; Si -4.12 -2.64 5.98; C -4.15 -0.90 6.65; Si 6.33 3.38 3.45; C -2.63 -3.50 6.68; Si -1.12 0.58 -7.97; Si 1.16 -0.72 -8.06; Si 4.89 2.59 6.08; Mo 4.52 3.87 -5.75; Mo 1.14 1.89 -7.98; Mo -1.11 -2.03 -7.98; Si -3.37 -0.72 -7.96; Si -1.14 -0.87 8.59; Si 3.36 0.58 -8.02; Si 0.36 1.74 8.54; Si -1.12 3.21 -8.06; Si 1.89 -0.88 8.51; Si 1.14 -3.35 -8.09; Mo 3.40 -2.03 -8.00; Si -2.64 1.72 8.58; Si 0.40 -3.48 8.54; Si -3.39 -3.37 -8.02; C 0.38 -1.73 9.17; C -1.13 0.87 9.23; Si 3.41 3.21 -8.08; C 1.87 0.86 9.13; Si 3.38 1.74 8.55; C -5.64 -3.49 6.61; Si -4.14 -0.87 8.56; Si -2.63 -3.48 8.55; C -2.64 -1.76 9.24; C 0.36 3.48 9.13; Mo 5.66 1.89 -7.97; C -2.64 3.47 9.16; C -4.16 0.87 9.23; Si 0.03 1.22 -10.16; Mo -2.23 -0.09 -10.09; C 3.40 3.49 9.17; Si -0.03 -1.41 -10.32; Mo 2.27 -0.08 -10.27; Si -2.28 -2.72 -10.18; Si -5.64 -3.48 8.51; Si -2.29 2.48 -10.32; C -5.65 -1.74 9.16; Mo 0.02 3.81 -10.27; Si 2.31 -2.69 -10.55; Si 2.30 2.54 -10.62; Si 0.39 -1.70 11.04; Si 1.87 0.89 10.99; Si 4.50 1.18 -10.18; Si -4.47 -1.39 -10.20; Si -1.14 0.89 11.13; Si 0.36 3.50 11.00; Si -2.64 -1.72 11.16; C 0.42 0.03 11.72; Mo 4.53 3.83 -10.24; Si -2.62 3.51 11.04; Si -4.15 0.88 11.16; C 1.89 2.64 11.55; C -2.65 0.02 11.71; C 1.87 -2.60 11.61; C -1.11 2.67 11.72; Si 3.41 3.53 11.06; C -1.08 -2.58 11.79; C 3.32 0.01 11.72; Si -5.65 -1.73 11.05; C -4.18 -2.64 11.73; C 4.91 2.67 11.79"}, "run_times": ["relaxations with the learned potential PET-MAD, which propose the guest's sites, 4 runs (81 to 144 atoms): 150 to 228 s each on 16 vCPUs (AMD EPYC, Intel Xeon).", "r²SCAN relaxation, 21 runs (81 to 145 atoms): 65 to 1,910 s each on 8 vCPUs (AMD EPYC, AMD EPYC 9755, Intel Xeon).", "r²SCAN single point, with a search for lower electronic states, in the DFT code, 4 runs (81 to 82 atoms): 230 to 358 s each on 8 vCPUs (AMD EPYC).", "PBEsol stresses of the perfect crystal, for its lattice, in the DFT code (3 atoms): 20 s on 16 vCPUs (AMD EPYC).", "PBEsol single point, with a search for lower electronic states, in the DFT code, 4 runs (81 to 82 atoms): 78 to 580 s each on 8 vCPUs (AMD EPYC, Intel Xeon).", "RPBE stresses of the perfect crystal, for its lattice, in the DFT code (3 atoms): 19 s on 16 vCPUs (AMD EPYC).", "RPBE single point, with a search for lower electronic states, in the DFT code, 4 runs (81 to 82 atoms): 96 to 178 s each on 8 vCPUs (AMD EPYC).", "r²SCAN single point, with a search for lower electronic states, in the DFT code, 7 runs (144 to 145 atoms): 288 to 918 s each on 16 vCPUs (AMD EPYC, Intel Xeon).", "PBEsol single point, with a search for lower electronic states, in the DFT code, 6 runs (145 to 433 atoms): 23 to 51 s each on one H100.", "PBEsol single point, with a search for lower electronic states, in the DFT code (144 atoms): 190 s on 16 vCPUs (AMD EPYC).", "RPBE single point, with a search for lower electronic states, in the DFT code, 6 runs (145 to 433 atoms): 20 to 48 s each on one H100.", "RPBE single point, with a search for lower electronic states, in the DFT code (144 atoms): 171 s on 16 vCPUs (AMD EPYC).", "r²SCAN single point, with a search for lower electronic states, in the DFT code (144 atoms): 88 s on one H200.", "r²SCAN single point, with a search for lower electronic states, in the DFT code, 5 runs (145 to 433 atoms): 57 to 98 s each on one H100.", "PBEsol single point, with a search for lower electronic states, in the DFT code (144 atoms): 44 s on one H200.", "RPBE single point, with a search for lower electronic states, in the DFT code (144 atoms): 50 s on one H200.", "rev-vdW-DF2 stresses of the perfect crystal, for its lattice, in the DFT code (3 atoms): 36 s on 16 vCPUs (Intel Xeon).", "rev-vdW-DF2 single point, with a search for lower electronic states, in the DFT code, 2 runs (81 to 82 atoms): 112 to 179 s each on 8 vCPUs (AMD EPYC, Intel Xeon).", "r²SCAN relaxation (433 atoms): 22 s on one H100.", "rev-vdW-DF2 single point, with a search for lower electronic states, in the DFT code, 2 runs (432 to 433 atoms): 22 to 34 s each on one H100."]}